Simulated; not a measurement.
{"formula": "C18H13NO", "space_group": "C2/c", "property": "refractive index and optical absorption", "method": {"name": "r²SCAN+rVV10 by independent particles, moved to HSE06's gap, without excitons, local fields, phonons or spin–orbit coupling", "program": "dft", "known_error": "In our tests on three crystals of molecules or rare-gas atoms the refractive index was 6 to 9% too high, partly because their relaxed cells are denser than the measured ones."}, "notes": ["Local fields, which are strong in a molecule or a molecular ion, would lower the index most along its bonds, and can halve the birefringence, though they hardly changed a carbonate's.", "The onsets rest on HSE06's gap, which is too narrow in such crystals, and leave out excitons, which lower a real edge and so take back much of that error, or reverse it. In our two tests, that gap lay 0.3 and 0.4 eV above the measured edge of absorption.", "Coordinates of k are in the reciprocal axes of the conventional cell.", "The remaining notes are on the crystal's structure and ground state.", "In a crystal of molecules, the gap in r²SCAN+rVV10 was typically 35 to 45% narrower than by G₀W₀ in our tests."], "structure": {"cell": {"a": 14.212, "b": 10.575, "c": 10.217, "beta": 127.08}, "sites": [["C", "4e", 0, 0.0812, 0.25], ["C", "4e", 0, 0.8183, 0.25], ["C", "8f", 0.067, 0.4841, 0.218], ["C", "8f", 0.0683, 0.3833, 0.717], ["C", "8f", 0.0673, 0.0152, 0.3976], ["C", "8f", 0.068, 0.1163, 0.898], ["C", "8f", 0.1321, 0.4148, 0.1839], ["C", "8f", 0.1371, 0.3233, 0.6801], ["C", "8f", 0.1997, 0.4757, 0.1455], ["C", "8f", 0.2017, 0.6067, 0.1437], ["H", "4e", 0, 0.1838, 0.25], ["H", "8f", 0.1207, 0.0652, 0.5135], ["H", "8f", 0.1214, 0.1679, 1.0126], ["H", "8f", 0.1269, 0.3126, 0.1846], ["H", "8f", 0.1382, 0.2211, 0.6776], ["H", "8f", 0.2487, 0.4212, 0.1151], ["H", "8f", 0.2524, 0.3447, 0.6116], ["O", "4e", 0, 0.4174, 0.25], ["N", "4e", 0, 0.6832, 0.25]], "relaxed_in": "r²SCAN+rVV10", "starting_structure": "a measured one from the Crystallography Open Database"}, "values": {"refractive_index_at_long_wavelengths": 1.87, "electronic_permittivity": 3.5, "refractive_index_at_589_nm": 1.94, "refractive_index_at_589_nm_by_polarisation": {"at 54° from c": 1.69, "along b": 2.02, "at 17° from a": 2.11}, "birefringence_at_long_wavelengths": 0.335, "birefringence_at_589_nm": 0.419, "abbe_number": 15, "onset_of_direct_absorption_at_1_per_μm_eV": 3.38, "onset_above_band_gap_eV": 0.06, "onset_of_direct_absorption_at_10_per_μm_eV": 3.73, "direct_absorption_at_589_nm_per_μm": 0, "efficiency_of_an_ideal_solar_cell_0.5_μm_thick_by_direct_absorption_percent": 1.8}, "ground_state": {"method": "r²SCAN+rVV10", "program": "dft", "energy_above_hull_meV_per_atom": 206, "magnetic_order": "none"}, "notes_on_the_results": {"notes": ["Every transition is moved up by 0.76 eV, which makes the least direct gap 3.34 eV, as in HSE06. The band gap in HSE06 is 3.32 eV, and without phonons nothing is absorbed between the two.", "The transition across r²SCAN+rVV10's least direct gap, at a point near k = (0.67, 0, −0.67), is weak: its Kane energy 2|p|²/m is 0.02 eV, as a mean over polarisations. That is summed over the 2 transitions within about 0.03 eV of the lowest. The first transition at that point whose mean Kane energy is 1 eV or more lies 0.54 eV higher.", "Some polarisation reaches 1 per μm at 3.37 eV, and at 3.72 eV all of them do, a spread of 0.36 eV. The first polarisation lies at 6° from a and the last at 50° from c, 71° apart.", "Up to 10 eV, the mean ε₂, smoothed by 0.1 eV, has 7 peaks, of which the lowest in energy and the most prominent are 2.3 at 3.9 eV, 2.9 at 4.3 eV, 5.7 at 5.2 eV and 7.1 at 5.9 eV.", "The remaining notes are on the crystal's structure and ground state.", "Its volume ends 6% smaller than in the measured structure from which it began. The calculation leaves out thermal and zero-point expansion."]}, "run_times": {"this_property": ["HSE06 single point with band energies (66 atoms, 18 k-points, bands at 6 k-points): 32 s on 32 vCPUs (AMD EPYC).", "r²SCAN+rVV10 single point with independent-particle optics (66 atoms, 32 k-points, 249 bands, k·p interpolation between the k-points): 36 s on 16 vCPUs (AMD EPYC).", "r²SCAN+rVV10 single point with independent-particle optics (66 atoms, 32 k-points, 1 k-point for the optics, 91 empty bands): 34 s on 16 vCPUs (AMD EPYC).", "Together these used 36 vCPU-minutes."]}}